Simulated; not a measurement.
{"formula": "Ba3ZnPu2O9", "space_group": "P-3m1", "property": "magnetic ground state among collinear orders", "method": {"name": "r²SCAN+U (U = 1 eV on Pu)", "program": "dft", "known_error": "Our tests don't give its error for the magnetic order of a compound of Np or Pu, and it can choose the wrong order, or give one to a crystal that really has none."}, "notes": ["The moments are spins alone, and a site's is that within a sphere whose radius is about 0.4 of its atom's shortest bond.", "A label such as O2 counts that element's sites, in the structure's order.", "The values with spin–orbit coupling rest on a further run, with no atom moved and the spins started along c. All the others leave it out. A small change in an actinide's spin doesn't show that the coupling matters little.", "The moments on plutonium are the spins alone, without the orbital moment, which opposes the spin and is usually as large or larger. The real moments on plutonium, and their order, may be quite different, or they may vanish."], "caution": "Some of these results are doubtful; see the notes after them.", "structure": {"cell": {"a": 5.996, "c": 7.41}, "sites": [["Ba", "1a", 0, 0, 0], ["Ba", "2d", "1/3", "2/3", 0.3491], ["Zn", "1b", 0, 0, 0.5], ["Pu", "2d", "1/3", "2/3", 0.8246], ["O", "3e", 0.5, 0, 0], ["O", "6i", 0.1673, 0.8327, 0.666]], "relaxed_in": "r²SCAN+U (U = 1 eV on Pu)", "starting_structure": "a calculated one from the Alexandria database"}, "values": {"magnetic_order": "antiferromagnetic", "kind_of_order_is_decided_in_this_method": true, "net_moment_μB_per_formula_unit": 0.0, "site_moments_μB": {"Pu": [2.75, -2.75], "O2": [0.04, -0.04]}, "with_spin_orbit": {"sizes_of_spin_moments_μB": {"Pu": 2.56}}, "without_it_on_the_same_k_points": {"sizes_of_spin_moments_μB": {"Pu": 2.75}}, "list_of_orders": [{"order": "the ground state's order (spins opposed in all of the Pu–Pu pairs at 4.33 Å and all at 5.92 Å)", "energy_meV_per_magnetic_atom": -24}, {"order": "spins opposed in all of the Pu–Pu pairs at 4.33 Å and none at 5.92 Å", "energy_meV_per_magnetic_atom": -23}, {"order": "spins opposed in 2/3 of the Pu–Pu pairs at 4.33 Å and 2/3 at 5.92 Å", "energy_meV_per_magnetic_atom": -16.8}, {"order": "spins opposed in 2/3 of the Pu–Pu pairs at 4.33 Å and 1/3 at 5.92 Å", "energy_meV_per_magnetic_atom": -16.7}, {"order": "parallel spins", "energy_meV_per_magnetic_atom": 0}]}, "ground_state": {"method": "r²SCAN+U", "program": "dft", "energy_above_hull_meV_per_atom": 7}, "notes_on_the_results": {"notes": ["By their coarse meshes of k-points, the list's energies can be several meV off.", "Spins are opposed in all of the Pu–Pu pairs at 4.33 Å and in all at 5.93 Å. The spins form alternating (001) layers, 2.6 to 4.8 Å apart. The pairs that O bridges at over 140° are Pu–O–Pu at 4.33 Å (180°), all opposed.", "This is the lowest state found from nine collinear starts. The list's distances and energies, per Pu, are from rougher runs with fewer k-points, on the structure relaxed from parallel spins. With the two compared states relaxed and with the full k-points, this state lies 25 meV per Pu below parallel spins. The list leaves out further states, from −9.5 up.", "An order of the f orbitals shifts atoms by up to 0.10 Å, which is averaged out in the structure that is given.", "The electrons with a U may settle in several states, and this is the lowest that a search found in this cell. The orbitals with a U have less symmetry than the starting structure, and the atoms were free to follow. A run that starts from free atoms' orbitals, with high parallel spins, ends instead in another insulating state. That lies 7 meV per atom above the lowest state that a search of the orbitals finds, with both on a starting guess that a learned potential had relaxed and DFT hadn't."]}}